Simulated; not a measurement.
{"formula": "ZnWO4", "space_group": "P2/c", "property": "point defect", "of": {"defect": "C on O's site", "site": ["O", "4g", 0.2832, 0.394, 0.0635]}, "method": {"name": "r²SCAN supercell at one k-point, searched from several starting structures in PBEsol, relaxed in VASP, given its energies by single points in our DFT code, corrected for its size, and set against HSE06's band edges", "program": "VASP 6.6.1 for the supercells' structures, with our DFT code for their energies, our DFT code for the band edges and the permittivity, and pydefect 0.10.1 for the correction", "known_error": "Twenty-four acceptors' levels were 0.26 eV from measured ones on average, and mostly too deep; formation energies were 0.5 eV off for Schottky and Frenkel pairs, nearly all in halides, and a like calculation of neutral oxygen vacancies was 0.8 eV off. All those tests but the oxygen vacancies' had VASP's energies for the supercells, and not our DFT code's. The cells weren't relaxed again in our DFT code, which would usually change the energies only slightly. A capture's relaxation and emission peak are more sensitive to that."}, "notes": ["No charge more positive than +4 was calculated, though it may reach one, so a level may be missing, and the formation energy too high. Only the nearest neighbours are listed, so longer bonds may be left out. In such a compound of W, HSE06's gap may be too wide as well as too narrow, and the levels' depths err with it. The edges' error also passes into the formation energies of charged states, and of those with a shallow or localised carrier.", "The remaining notes are on the crystal's structure and ground state.", "In a wide-gap oxide of Ti, V, Nb, Ta, Mo or W, the gap in r²SCAN is typically 0 to 15% below the measured edge of absorption, by our tests."], "caution": "The crystal's structure or ground state is in some doubt; see the notes after the results.", "values": {"host_band_gap_eV": 4.39, "stable_charges": null, "transition_levels": [{"charges": "+4/+2", "above_valence_band_eV": 2.37, "below_conduction_band_eV": 2.02}, {"charges": "+2/-1", "above_valence_band_eV": null, "below_conduction_band_eV": null}, {"charges": "-1/-2", "above_valence_band_eV": 3.12, "below_conduction_band_eV": 1.27}], "formation_energy_with_fermi_level_at_valence_band_top_eV": {"+4": -5.92, "+3": -3.35, "+2": null, "+1": 1.74, "0": 4.64, "-1": 7.5, "-2": 10.62}, "formation_energy_with_fermi_level_in_mid_gap_eV": null, "growth_for_these_energies": {"favours_the_defect": "most", "chemical_potentials_from_elements_at_0_K_eV": {"C": 0.0, "O": -3.07}, "in_equilibrium_with": ["elemental C", "solid ZnO from the Materials Project", "solid WC from the Materials Project"]}, "unpaired_electrons": {"+4": 0, "+2": null, "-1": 1, "-2": 0}}, "structure": {"cell": {"a": 4.675, "b": 5.725, "c": 4.912, "beta": 90.56}, "sites": [["Zn", "2e", 0, 0.1795, 0.25], ["W", "2f", 0.5, 0.683, 0.25], ["O", "4g", 0.2438, 0.124, 0.5969], ["O", "4g", 0.2832, 0.394, 0.0635]], "relaxed_in": "r²SCAN", "starting_structure": "a measured one from the Crystallography Open Database"}, "ground_state": {"method": "r²SCAN", "program": "our DFT code", "energy_above_hull_meV_per_atom": 0, "magnetic_order": "none"}, "notes_on_the_results": {"notes": ["Charges from +4 to −2 were calculated, in a supercell of 96 atoms whose images lie 11.0 Å apart. There, at one mean-value k-point, away from Γ, VASP relaxed 20 defect structures with PBEsol, and then, with r²SCAN, the best at each charge that the defect held. A relaxation stops, often at its first step in the second functional, once it is predicted to gain under 4 meV more in the first or 8 meV in the second, and that gain is counted. One that runs out of steps may have up to 50 meV left. The size correction (after Kumagai and Oba) uses a static permittivity of 14 to 22 by axis. Of two sites it is on the one that is lowest at a charge of −2, by 0.23 eV in PBEsol. Its other charges were started only there, and on another site its levels may differ.", "Aligned by the mean electrostatic potential, HSE06's valence-band top lies 0.80 eV below r²SCAN's, and its conduction-band bottom 0.41 eV above r²SCAN's, whose gap is 3.18 eV with the supercell's settings. These values leave out spin–orbit coupling, which hardly changes the ground state's gap. Unless it is said below, a deep level stays put while those edges move, so its depth changes by that edge's shift.", "The formation energies and levels are from single points in our DFT code with r²SCAN, at the same k-point, on the structures that VASP relaxed: the perfect cell's and the defect's at charges of +4, +3, +2, +1, 0, −1 and −2. The elements' energies are our DFT code's too, as the chemical potentials are. The structures, the spins, the orbitals that decide which states count and the relaxation that follows a capture are VASP's. So are r²SCAN's own gap and band edges above.", "The level (+4/+2) takes more than one electron at once (negative U), and there the charge +3 lies 0.19 eV higher. A charge between +2 and −1 may be stable too.", "At a charge of −2, it has 2 W at 1.87 to 1.98 Å and 1 Zn at 1.97 Å, where O had 2 W at 1.90 to 2.14 Å and 1 Zn at 2.03 Å. At a charge of −1, with one unpaired electron and 49% of the atoms' spin on one C, it has 2 W at 1.96 to 2.10 Å and 1 Zn at 1.97 Å, where O had 2 W at 1.90 to 2.14 Å and 1 Zn at 2.03 Å. At a charge of +2, it has 1 O at 1.27 Å and 1 Zn at 2.01 Å, where O had 2 W at 1.90 to 2.14 Å and 1 Zn at 2.03 Å (of which 2 W are now 2.29 to 2.95 Å away), and lies 0.9 Å off the site, and one O atom has moved 0.9 Å towards the defect's site. At a charge of +4, it has 2 O at 1.30 Å, where O had 2 W at 1.90 to 2.14 Å and 1 Zn at 2.03 Å (of which 1 Zn is now 4.12 Å away and 2 W are now 2.12 to 2.95 Å away), and lies 1.9 Å off the site, and one W atom has moved 1.2 Å away from the defect's site.", "At a charge of 0 it or the atoms near it can rearrange, but the best such structure that was found didn't come out stable: it has 1 O at 1.47 Å, 2 W at 2.03 to 2.10 Å and 1 Zn at 2.05 Å, where O had 2 W at 1.90 to 2.14 Å and 1 Zn at 2.03 Å, and lies 0.7 Å off the site.", "O₂ is taken as no richer than at 1000 K and 1 bar, and all else is at 0 K. With the Fermi level near enough to the valence-band top its energy is below zero, so it would form until it had pushed the Fermi level back.", "With two or more holes, this defect may have a lower structure than the search found, since the atoms around it can then bond or move in more ways than were tried. So the values that this is likeliest to change aren't given, and the others are for the structures that were found.", "The remaining notes are on the crystal's structure and ground state.", "Learned potentials relaxed some other structures of this formula and put them higher, and DFT didn't calculate them, so one may still be lower."]}, "run_times": {"this_property": ["Our DFT code, r²SCAN single point, 9 runs: from 9 s (12 atoms, 72 k-points) to 3.2 min (96 atoms, 1 k-point, spin-polarised, charged cell) on 4 vCPUs (Intel Xeon), summing to 15 min.", "Our DFT code, HSE06 single point with band energies (12 atoms, 48 k-points, bands at 5 k-points): 36 s on 16 vCPUs (AMD EPYC).", "Our DFT code, r²SCAN single point with band energies (12 atoms, 160 k-points, bands at 4 k-points): 10 s on 4 vCPUs (Intel Xeon 6975P-C).", "Our DFT code, r²SCAN DFPT Γ-point phonons, permittivity and Born charges with their ground state (12 atoms, 72 k-points, further k-points of its own for the field's response): 55 s on 4 vCPUs (Intel Xeon 6975P-C).", "pydefect, finite-size charge corrections, 26 runs: 2 to 4 s each on 4 vCPUs, summing to 60 s.", "Its runs, timed or not, include those on the perfect crystal, and any on an element, but not those behind its hull of competing phases."]}}